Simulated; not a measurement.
{"material": "Im-3m V(110) on Fm-3m PtIn₂(110)", "family": "joints between two conductors", "design": {"substrate": "PtIn2", "film": "V", "fit": 1}, "method": "One abrupt interface between two stoichiometric slabs in vacuum, at 0 K, with the film strained to the substrate. Indices are on the axes of each space group's standard setting. Each crystal was relaxed beforehand in r²SCAN+rVV10 in VASP. The learned potential PET-MAD ranked its faces and endings, and with D3 chose the arrangement, and but for magnetic metals and some other magnets set the film's thinning and inner displacements and each slab's far face, which DFT holds as they are. r²SCAN+rVV10 in our DFT code (PAW, 480 eV, dipole correction) relaxed up to 6 Å on each side of the interface, and the same atoms of each slab alone, for up to three pairs of endings. The values are those of the pair with the highest work of separation less the cost of its two cuts, which is the potential's less what the bare slabs gain in DFT.", "check_against_measurements": {"summary": "The works were compared with published values for 30 pairs. The 6 pairs of solid elements, whose values rest on estimated surface energies, were 0.27 J/m² off (root mean square), but the 24 of a metal on a carbide, nitride or boride, mostly measured as liquid drops and then raised by 28% (the median by which the solid metals' calculated surface energies exceed their liquids' measured surface tensions), were 1.3 J/m² too high on average, and their differences hardly beat predicting none (1.15 against 1.26 J/m²). The work functions of 41 faces, nearly all of elements, were 0.31 eV off, and 0.11 eV too low on average. Works between other compounds, and the distance, are unchecked. About a fifth of the library was added after this comparison: most of its magnets, ordered alloys and semimetals, every crystal of over 24 atoms, and those with Pr, Nd or a noble gas.", "properties": {"work of separation": {"bar": "missed, with an error in a change of 1.18 J/m², against a bar of 0.45 and 1.44 for predicting no change", "least_change_taken_as_resolved": "1.45 J/m²"}, "contact potential": {"bar": "missed, with an error in a change of 0.41 eV, against a bar of 0.30 and 0.82 for predicting no change", "least_change_taken_as_resolved": "0.45 eV"}}}, "warnings": ["V is taken to have no magnetic order, and so has no spin here, whether or not r²SCAN would give it a moment.", "Nothing tests how far the two crystals would react in time, or whether this interface could be grown. Other faces, endings or oxygen contents can give very different values."], "substrate": {"formula": "PtIn2", "space_group": "Fm-3m", "lattice_lengths_A": [6.387, 6.387, 6.387], "face": "(110)", "cells_in_the_ending": 1, "outer_planes_before_relaxing": "PtIn₂, PtIn₂ at 2.3 Å", "on_the_relaxed_bare_face": "each element's outermost atom lies at a depth of 0.0 Å for In and 0.2 Å for Pt", "bare_work_function_eV": 4.46}, "film": {"formula": "V", "space_group": "Im-3m", "lattice_lengths_A": [2.979, 2.979, 2.979], "face": "(110)", "cells_in_the_ending": 1, "outer_planes_before_relaxing": "V, V at 2.1 Å", "note": "The lattice lengths are the unstrained crystal's, and the bare levels the strained film's.", "bare_work_function_eV": 4.93}, "fit": "9 cells of V(110) on 2 of PtIn₂(110), with [1-1-1] along [1-1-2], in 57.7 Å² and 90 atoms; the film is strained by +1.1% and +1.1% in the plane and −1.5% along its normal", "values": {"work_of_separation_J_per_m2": 3.23, "shortest_distance_across_A": 2.49, "contact_potential_eV": 0.47}, "standard_errors": {}, "definitions": {"work_of_separation_J_per_m2": "The energy to part the interface into two relaxed slabs, with the film still strained.", "shortest_distance_across_A": "The shortest distance between an atom of the substrate and one of the film.", "contact_potential_eV": "The film's work function less the substrate's, on the bare faces that join."}, "search": ["the learned potential PET-MAD, with D3's dispersion, relaxed 32 placings, and has a work of separation of 3.35 J/m² for this one", "PtIn₂ ends, before relaxing and in one cell of its face, in PtIn₂, PtIn₂ at 2.3 Å"], "other_endings": [], "bonding": "shortest distance across 2.49 Å (V–Pt, the film's atom first); contacts within 1.17 times their covalent radii and 0.7 Å of both atoms' shortest: V–Pt 13.9 per nm² at 2.49–3.10 Å, V–In 20.8 per nm² at 2.70–3.07 Å", "structure": {"cell_A": [[4.516, 6.387, 0.0], [-4.516, 6.387, 0.0], [0.0, 0.0, 38.4]], "symbols": "Pt In In Pt In In Pt In In Pt In In Pt In In Pt In In Pt In In Pt In In Pt In In Pt In In Pt In In Pt In In V V V V V V V V V V V V V V V V V V V V V V V V V V V V V V V V V V V V V V V V V V V V V V V V V V V V V V", "substrate_atoms": 36, "positions_from_the_learned_potential_A": [[-2.26, 9.58, 7.39], [-0.0, 4.73, 7.28], [-0.0, 1.64, 7.28], [-0.0, 12.77, 9.52], [-2.26, 7.97, 9.57], [2.26, 4.8, 9.56], [2.26, 3.19, 11.79], [0.0, 4.79, 11.79], [0.0, 1.6, 11.79], [0.01, 0.02, 14.03], [-2.25, 8.0, 14.05], [2.27, 4.81, 14.04], [-2.2, 9.62, 16.27], [-0.02, 4.76, 16.32], [0.02, 1.63, 16.32], [0.01, 0.52, 18.81], [-1.98, 8.06, 18.52], [2.56, 4.81, 18.52], [2.26, 9.58, 7.39], [-0.0, 11.12, 7.28], [-0.0, 8.03, 7.28], [-0.0, 6.38, 9.52], [2.26, 7.97, 9.57], [-2.26, 4.8, 9.56], [-2.26, 3.19, 11.79], [-0.0, 11.18, 11.79], [0.0, 7.98, 11.79], [-0.01, 6.37, 14.03], [2.25, 7.97, 14.04], [-2.27, 4.78, 14.05], [2.2, 9.55, 16.27], [0.02, 11.3, 16.31], [-0.02, 7.87, 16.3], [-0.0, 5.85, 18.82], [1.97, 7.95, 18.51], [-2.53, 4.72, 18.52], [0.26, 5.64, 31.12], [0.76, 4.23, 29.19], [0.25, 5.65, 27.08], [0.76, 4.23, 25.02], [0.27, 5.67, 22.93], [0.75, 4.24, 20.81], [1.76, 7.77, 31.12], [2.26, 6.36, 29.19], [1.76, 7.78, 27.08], [2.26, 6.36, 25.0], [1.77, 7.79, 22.9], [2.26, 6.38, 20.88], [-0.75, 8.48, 31.12], [-0.25, 7.07, 29.19], [-0.75, 8.49, 27.08], [-0.24, 7.08, 25.03], [-0.76, 8.5, 22.94], [-0.27, 7.24, 20.88], [-1.25, 3.51, 31.12], [-0.75, 2.1, 29.19], [-1.26, 3.52, 27.08], [-0.76, 2.1, 25.02], [-1.23, 3.5, 22.94], [-0.74, 2.11, 20.81], [0.76, 10.61, 31.12], [1.26, 9.19, 29.19], [0.75, 10.62, 27.08], [1.26, 9.2, 25.02], [0.76, 10.61, 22.94], [1.3, 9.3, 20.92], [2.77, 4.93, 31.12], [-1.25, 9.9, 29.19], [2.76, 4.94, 27.08], [-1.26, 9.91, 25.02], [2.75, 4.94, 22.9], [-1.3, 9.82, 20.92], [-2.25, 6.35, 31.12], [-1.75, 4.94, 29.19], [-2.26, 6.36, 27.08], [-1.75, 4.95, 25.03], [-2.26, 6.36, 22.98], [-1.6, 5.0, 21.05], [-0.24, 0.68, 31.12], [0.25, 12.03, 29.19], [-0.25, 0.68, 27.08], [0.24, 12.03, 25.03], [-0.27, 0.67, 22.93], [0.27, 11.88, 20.88], [1.26, 2.8, 31.12], [-2.76, 7.78, 29.19], [1.25, 2.81, 27.08], [-2.78, 7.78, 25.03], [1.23, 2.84, 22.93], [-2.91, 7.72, 21.04]], "relaxed_positions_A": [[-2.26, 9.58, 7.39], [-0.0, 4.73, 7.28], [-0.0, 1.64, 7.28], [-0.0, 12.77, 9.52], [-2.26, 7.97, 9.57], [2.26, 4.8, 9.56], [2.26, 3.19, 11.79], [0.0, 4.79, 11.79], [0.0, 1.6, 11.79], [0.0, 0.01, 14.05], [-2.26, 7.99, 14.05], [2.26, 4.78, 14.05], [-2.21, 9.59, 16.32], [-0.01, 4.76, 16.33], [0.01, 1.62, 16.33], [-0.0, 0.45, 18.85], [-2.01, 8.06, 18.56], [2.52, 4.78, 18.56], [2.26, 9.58, 7.39], [-0.0, 11.12, 7.28], [-0.0, 8.03, 7.28], [-0.0, 6.38, 9.52], [2.26, 7.97, 9.57], [-2.26, 4.8, 9.56], [-2.26, 3.19, 11.79], [0.0, 11.18, 11.79], [0.0, 7.98, 11.79], [-0.0, 6.38, 14.05], [2.26, 7.99, 14.05], [-2.26, 4.77, 14.06], [2.21, 9.56, 16.32], [0.01, 11.27, 16.32], [-0.01, 7.88, 16.32], [0.01, 5.91, 18.85], [2.0, 7.97, 18.55], [-2.5, 4.69, 18.57], [0.26, 5.64, 31.11], [0.76, 4.23, 29.18], [0.25, 5.65, 27.06], [0.76, 4.23, 25.03], [0.27, 5.69, 22.95], [0.73, 4.26, 20.88], [1.77, 7.77, 31.11], [2.26, 6.36, 29.18], [1.76, 7.78, 27.06], [2.26, 6.36, 25.0], [1.77, 7.78, 22.92], [2.26, 6.37, 20.92], [-0.74, 8.48, 31.11], [-0.24, 7.06, 29.18], [-0.75, 8.49, 27.06], [-0.23, 7.08, 25.04], [-0.77, 8.5, 22.98], [-0.26, 7.26, 20.92], [-1.24, 3.51, 31.11], [-0.75, 2.1, 29.18], [-1.25, 3.52, 27.06], [-0.75, 2.11, 25.03], [-1.22, 3.5, 22.98], [-0.73, 2.09, 20.88], [0.76, 10.61, 31.11], [1.26, 9.19, 29.18], [0.76, 10.62, 27.06], [1.26, 9.19, 25.03], [0.76, 10.62, 22.97], [1.34, 9.31, 20.98], [2.77, 4.93, 31.11], [-1.25, 9.9, 29.18], [2.76, 4.94, 27.06], [-1.26, 9.92, 25.03], [2.75, 4.96, 22.92], [-1.34, 9.82, 20.98], [-2.25, 6.35, 31.11], [-1.75, 4.94, 29.18], [-2.26, 6.36, 27.06], [-1.74, 4.96, 25.05], [-2.26, 6.37, 23.02], [-1.61, 5.04, 21.09], [-0.24, 0.67, 31.11], [0.26, 12.03, 29.18], [-0.25, 0.68, 27.06], [0.23, 12.04, 25.04], [-0.27, 0.66, 22.94], [0.26, 11.87, 20.92], [1.26, 2.8, 31.11], [-2.75, 7.77, 29.18], [1.26, 2.81, 27.06], [-2.78, 7.77, 25.05], [1.22, 2.84, 22.98], [-2.9, 7.69, 21.08]], "largest_force_eV_per_A": 0.044}, "run_times": ["structure search with the learned potential PET-MAD and D3 (90 atoms): 104 s on 16 vCPUs (AMD EPYC).", "r²SCAN+rVV10 relaxation of a slab in our DFT code, 3 runs (36 to 90 atoms): 31 to 101 s each on 16 vCPUs (AMD EPYC).", "r²SCAN+rVV10 single point of a slab in our DFT code, 3 runs (36 to 90 atoms): 30 to 142 s each on 16 vCPUs (AMD EPYC)."]}